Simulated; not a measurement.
{"formula": "Mn2SnF8", "space_group": "C2/m", "property": "orbital make-up of the electronic states", "method": {"name": "r²SCAN+U (U = 1.7 eV on Mn), with Löwdin's projections of the states", "program": "our DFT code", "known_error": "In our tests on eleven compounds of Cr to Ni, VASP's U, which acts on other orbitals than our DFT code's, gave the d states 1 to 9 points more of the valence edge, in one made the lowest empty state another band's, and moved the d states' centre up by up to 0.4 eV and the anion's p down by up to 0.6 in the five where those were compared, while another choice of orbitals often changes a share by 10 to 60% of itself."}, "notes": ["Our DFT code projects the states on free atoms' orbitals, made orthogonal by Löwdin's method, and our own script averages over energy, so counts and shares are approximate.", "A shell's centre is the mean energy of the middle 80% of its filled states, over all its element's atoms, and its marks are the means around their 10% and 90% points. Its count includes its share of the bonds, so a formally empty shell has one too.", "What a shell has below the lowest energy that is counted, as in the 2s bands of N, O and F, is left out, so its count can be short.", "Energies are from the valence-band top, and states are counted down to −12 eV, or −17 for Sn 5s. A shell may have gaps between its marks, so its centre is a mean and needn't be a level. Weight in a distant band can pull a mark far out, and the centre too.", "The U lowers the filled states of the shell that it acts on and raises the empty ones, so these figures depend on its size.", "The shares of the highest filled and the lowest empty state are means over any states that are degenerate with them. Those within 0.3 eV can differ, since a flatter band nearby can outweigh that state.", "These states are calculated without spin–orbit coupling, which would split Sn 5p.", "The remaining notes are on the crystal's structure and ground state.", "In our tests on five chlorides and bromides, the gap in r²SCAN with a U was up to 1.5 eV too narrow. We have tested no fluoride, whose gap may be several eV too narrow.", "r²SCAN+U can choose the wrong magnetic order, or give one to a crystal that really has none."], "caution": "Some of these results are doubtful; see the notes after them.", "values": {"filled_shells": {"Mn 3d": {"electrons_per_atom": 5.1, "centre_eV": -1.64, "lower_mark_eV": -4.6, "upper_mark_eV": -0.3}, "Sn 5s": {"electrons_per_atom": 0.5, "centre_eV": -8.42, "lower_mark_eV": -8.6, "upper_mark_eV": -6.7}, "Sn 5p": {"electrons_per_atom": 0.6, "centre_eV": -5.99, "lower_mark_eV": -6.6, "upper_mark_eV": -4.1}, "F 2p": {"electrons_per_atom": 5.7, "centre_eV": -4.17, "lower_mark_eV": -6.2, "upper_mark_eV": -2.6}}, "shares_within_0.3_eV_of_the_valence_band_top_percent": {"Mn 3d": 67, "F 2p": 30, "the rest": 2}, "shares_within_0.3_eV_of_the_conduction_band_bottom_percent": {"Sn 5s": 39, "F 2p": 14, "Mn 3d": 1, "Sn 5p": 1, "the rest": 45}, "shares_of_the_highest_filled_state_percent": {"Mn 3d": 66, "F 2p": 32, "the rest": 2}, "shares_of_the_lowest_empty_state_percent": {"Sn 5s": 38, "F 2p": 12, "Mn 3d": 1, "the rest": 50}}, "structure": {"cell": {"a": 9.193, "b": 7.054, "c": 4.43, "beta": 104.09}, "sites": [["Mn", "4i", 0.3584, 0, 0.6703], ["Sn", "2a", 0, 0, 0], ["F", "4i", 0.1388, 0, 0.7296], ["F", "4i", 0.4075, 0, 0.2171], ["F", "8j", 0.1289, 0.1998, 0.2443]], "relaxed_in": "r²SCAN+U (U = 1.7 eV on Mn)", "starting_structure": "a calculated one from the Alexandria database"}, "ground_state": {"method": "r²SCAN+U", "program": "our DFT code", "energy_above_hull_meV_per_atom": 44, "magnetic_order": "antiferromagnetic"}, "notes_on_the_results": {"notes": ["The rest of the states lies in shells that aren't named, such as most elements' outer s, or in no orbital, as between the atoms. At the conduction-band bottom it is so large that the named shells are a poor description. Most metals' empty p shells aren't projected on, so their neighbours' counts and shares take in part of that weight."]}, "run_times": {"this_property": ["Our DFT code, r²SCAN+U single point with density of states (22 atoms, 80 k-points, 720-point k-mesh for the density of states, spin-polarised): 2.4 min on 16 vCPUs (AMD EPYC)."]}}